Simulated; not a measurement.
{"formula": "Ba2LaTaO6", "space_group": "P2_1/c", "property": "Seebeck coefficient against doping and temperature", "of": {"carriers": "electrons"}, "method": {"name": "Boltzmann equation at a constant relaxation time, on HSE06's bands with spin–orbit coupling, as our own script fitted them to its levels and r²SCAN's", "program": "The DFT code and BoltzTraP2 26.3.1", "known_error": "In our only tests with gaps over 1 eV in r²SCAN, on three oxides and TiCoSb, whose gaps reach 2.2 eV, it fell short of all 14 measured coefficients, typically by a third. Our checks add no k-points between the lines that a note describes, so a value can occasionally be off by several times what they show, above all where many bands cross near an edge, as in a supercell."}, "notes": ["Each mass is that of one parabolic band with as many electrons and the same conductivity or Seebeck coefficient.", "The values without an axis are for grains of all orientations side by side. In so low a symmetry the axes are the conductivity's principal ones, which are found anew at each doping and temperature.", "While one sign of carrier conducts, the coefficient depends on how the relaxation time changes with energy, and not on its length. The second set of values has scattering in proportion to the density of states, which in doped crystals missed measurements by more, nearly always falling short, and sometimes had the wrong sign.", "Doping only moves the Fermi level in the static crystal's bands, which is crude at 10²¹ per cm³. Phonon drag and polarons are left out, and whether the crystal can be so doped or so heated isn't calculated.", "The remaining notes are on the crystal's structure and ground state.", "In a wide-gap oxide of Ti, V, Nb, Ta, Mo or W, the gap in r²SCAN is typically 0 to 15% below the measured edge of absorption, by our tests."], "values": {"net_doping_per_cm3": [1e+18, 1e+19, 1e+20, 1e+21], "seebeck_coefficient_microvolt_per_K": {"300 K": [-570, -374, -190, -68], "600 K": [-670, -472, -278, -120], "900 K": [-731, -533, -337, -160]}, "seebeck_coefficient_with_scattering_by_density_of_states_microvolt_per_K": {"300 K": [-483, -291, -141, -12], "600 K": [-600, -403, -215, -63], "900 K": [-661, -463, -269, -104]}, "seebeck_coefficient_by_axis_microvolt_per_K": {"best conducting": {"300 K": [-570, -373, -187, -54], "600 K": [-658, -460, -266, -103], "900 K": [-714, -516, -320, -143]}, "second": {"300 K": [-575, -379, -193, -58], "600 K": [-665, -467, -272, -108], "900 K": [-720, -522, -326, -148]}, "third": {"300 K": [-521, -329, -193, -170], "600 K": [-807, -610, -423, -209], "900 K": [-846, -648, -448, -229]}}, "conductivity_over_relaxation_time_1e18_per_ohm_m_s": {"300 K": [0.035, 0.35, 3.5, 31], "600 K": [0.033, 0.33, 3.3, 31], "900 K": [0.032, 0.32, 3.1, 30]}, "conductivity_over_relaxation_time_by_axis_1e18_per_ohm_m_s": {"best conducting": {"300 K": [0.057, 0.56, 5.6, 45], "600 K": [0.051, 0.51, 5.0, 41], "900 K": [0.045, 0.45, 4.4, 38]}, "second": {"300 K": [0.046, 0.46, 4.6, 40], "600 K": [0.043, 0.43, 4.3, 37], "900 K": [0.039, 0.39, 3.9, 35]}, "third": {"300 K": [0.0041, 0.039, 0.29, 9.9], "600 K": [0.0059, 0.06, 0.63, 13], "900 K": [0.01, 0.1, 1.1, 16]}}, "fermi_level_above_the_conduction_band_bottom_eV": {"300 K": [-0.09, -0.03, 0.04, 0.19], "600 K": [-0.26, -0.14, -0.01, 0.17], "900 K": [-0.45, -0.27, -0.08, 0.15]}, "conductivity_mass_in_electron_masses": {"300 K": [0.8, 0.8, 0.81, 0.9], "600 K": [0.84, 0.84, 0.85, 0.92], "900 K": [0.89, 0.89, 0.9, 0.95]}, "seebeck_mass_in_electron_masses": {"300 K": [1.8, 1.8, 1.9, 2.3], "600 K": [2.0, 2.0, 2.0, 2.3], "900 K": [2.1, 2.1, 2.1, 2.2]}, "highest_power_factor_over_relaxation_time_1e10_W_per_m_K2_s": {"300 K": 14, "600 K": 44, "900 K": 76}, "doping_at_that_power_factor_per_cm3": {"300 K": 1e+21, "600 K": 1e+21, "900 K": 1e+21}, "seebeck_coefficient_at_that_power_factor_microvolt_per_K": {"300 K": -68, "600 K": -120, "900 K": -160}, "with_a_coefficient_of_at_least_100_microvolt_per_K": {"highest_power_factor_over_relaxation_time_1e10_W_per_m_K2_s": {"300 K": 13}, "doping_at_that_power_factor_per_cm3": {"300 K": 2e+20}, "seebeck_coefficient_at_that_power_factor_microvolt_per_K": {"300 K": -147}}, "gap_of_these_bands_eV": 5.08}, "structure": {"cell": {"a": 6.165, "b": 6.097, "c": 10.537, "beta": 125.15}, "sites": [["Ba", "4e", 0.2585, 0.0067, 0.752], ["La", "2a", 0, 0, 0], ["Ta", "2d", 0.5, 0, 0.5], ["O", "4e", 0.2029, 0.0045, 0.2737], ["O", "4e", 0.3053, 0.7222, 0.0387], ["O", "4e", 0.3227, 0.2395, 0.5391]], "relaxed_in": "r²SCAN", "starting_structure": "a calculated one from the Materials Project"}, "ground_state": {"method": "r²SCAN", "program": "dft", "energy_above_hull_meV_per_atom": 0, "magnetic_order": "none"}, "notes_on_the_results": {"notes": ["The bands are r²SCAN's, corrected by a fit to HSE06's own levels at 36 k-points. Near the edges the fit misses a point that is left out of it by about 5 meV, on average.", "The bands have a gap of 5.08 eV, against a gap of 4.11 eV in r²SCAN with spin–orbit coupling. HSE06 places f bands only roughly, so these results would be unreliable if the narrow f bands of La lay near a band edge, which this calculation doesn't tell.", "Within 0.3 eV of their bottom, the conduction bands have minima at Γ (one valley), at Γ (one valley, 0.03 eV higher), at Γ (one valley, 0.17 eV higher) and at the zone-boundary point k = (0.5, 0.5, −0.5) (one valley, shared by 2 bands, 0.18 eV higher). Here k is in the reciprocal axes of the conventional cell. Valleys with a barrier of under 15 meV between them count as one. Where two bands cross, the interpolation can make the crossing look like a valley.", "The sums count the calculated bands' states within 1.2 eV of the band edges, with BoltzTraP2's limit on the Fermi function's argument (fd._FD_XMAX) set to 60. For the second set, our script finds the mean squared velocity at each energy in bins of 0.005 meV, on up to eight randomly shifted k-meshes.", "BoltzTraP2 interpolated the bands from 721 k-points that symmetry leaves distinct, and misses further points near the edges by about 2 meV. The crystal's lattice planes lie up to 8.6 Å apart, so each k-point near a band edge was put on a line of 12 across the zone, at right angles to those planes. As a check, the sums were repeated with lines of half as many, and with a Fourier series that is smoother from one line to the next, each time with other random shifts. That changes the given tables of Seebeck coefficients and conductivities by 1% or less, with a coefficient's size taken as at least 86 μV/K and at most 500.", "The highest power factor is sought among the dopings of 10¹⁷ to 10²¹ per cm³ that give the coefficient the carriers' own sign, and leave the Fermi level within 0.5 eV of the gap. At 300, 600 and 900 K it is still rising at one of those limits. At 300 K its coefficient is under 100 μV/K in size, so the carriers' own conduction of heat would leave a poor thermoelectric."]}, "run_times": {"this_property": ["r²SCAN+SOC single point with band energies, 9 runs (20 atoms, 36 k-points): from 13 s (bands at 4 k-points) to 53 s (bands at 62 k-points) on 16 vCPUs (AMD EPYC), summing to 5.8 min.", "Gaussian-process model of a hybrid's correction to the bands, 3 runs: 3 s each on 4 vCPUs (AMD EPYC), summing to 9 s.", "HSE06+SOC single point with band energies, 2 runs (20 atoms, 12 k-points, light settings): 2.2 min (bands at 12 k-points) and 2.8 min (bands at 18 k-points) on 16 vCPUs (AMD EPYC).", "r²SCAN+SOC single point with band energies, 5 runs (20 atoms, 36 k-points): from 58 s (bands at 84 k-points) to 2.5 min (bands at 85 k-points) on 16 vCPUs (Intel Xeon), summing to 7.8 min.", "BoltzTraP2, band interpolation and Boltzmann transport, 3 runs (20 atoms, 24 bands): from 39 s to 54 s (both of those: 721 irreducible k-points) on 4 vCPUs, summing to 2.4 min.", "BoltzTraP2, band interpolation and search for valleys (20 atoms, 24 bands, 306 irreducible k-points): 6 s on 4 vCPUs (Intel Xeon).", "Together these used 5.2 vCPU-hours."]}}